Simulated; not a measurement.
{"formula": "EuCd", "space_group": "Pm-3m", "property": "orbital make-up of the electronic states", "method": {"name": "r²SCAN, with Löwdin's projections of the states", "program": "our DFT code", "known_error": "In our tests on 61 crystals, our DFT code and VASP agreed within 0.05 eV on a centre and 1 point on a share nine times in ten, but another choice of orbitals often changes a share by 10 to 60% of itself, and typically moves a centre by 0.1 eV, or by 0.3 for an early metal's d and 0.7 for a metal's p."}, "notes": ["Our DFT code projects the states on free atoms' orbitals, made orthogonal by Löwdin's method, and our own script averages over energy, so counts and shares are approximate.", "A shell's centre is the mean energy of the middle 80% of its filled states, over all its element's atoms, and its marks are the means around their 10% and 90% points. Its count includes its share of the bonds, so a formally empty shell has one too.", "In our tests against measurement (in arXiv:1505.05245 and arXiv:2007.11150), r²SCAN put the d states of Zn and Cd 1.6 to 3.2 eV too high.", "Energies are from the Fermi level, and states are counted down to −12 eV, or −17 for Eu 5d and Cd 4d. A shell may have gaps between its marks, so its centre is a mean and needn't be a level. Weight in a distant band can pull a mark far out, and the centre too.", "Densities of states are of both spins, and are converged to about 5%, except beside narrow peaks and in dips. Those at the Fermi level are averaged over about 0.1 eV, so beside a steep edge they take in its tail.", "The rest of the states lies in shells that aren't named, such as most elements' outer s, or in no orbital, as between the atoms. Most metals' empty p shells aren't projected on, so their neighbours' counts and shares take in part of that weight.", "The d shell of Eu is wide enough to take in part of the neighbours' states, so its weight in the filled states and at the Fermi level can be too high.", "These states are calculated without spin–orbit coupling, which would split Eu 4f.", "The remaining notes are on the crystal's structure and ground state.", "r²SCAN puts Eu's filled 4f levels too high, which narrows the gap of a compound of divalent Eu or closes it, and its volume can be 5% too small.", "r²SCAN can choose the wrong magnetic order in a metal."], "caution": "The crystal's structure or ground state is in some doubt; see the notes after the results.", "values": {"filled_shells": {"Eu 5d": {"electrons_per_atom": 2.0, "centre_eV": -1.64, "lower_mark_eV": -4.3, "upper_mark_eV": -0.3}, "Eu 4f": {"electrons_per_atom": 6.9, "centre_eV": -0.43, "lower_mark_eV": -0.5, "upper_mark_eV": -0.3}, "Cd 4d": {"electrons_per_atom": 9.9, "centre_eV": -8.92, "lower_mark_eV": -9.0, "upper_mark_eV": -8.8}}, "states_at_the_fermi_level_per_eV_per_atom": 0.72, "mean_states_per_eV_per_atom_in_ranges_from_the_fermi_level": {"−1.5 to 0 eV": 2.9, "−0.3 to 0 eV": 1.56, "0 to 0.3 eV": 0.61, "0 to 1.5 eV": 0.66}, "shares_at_the_fermi_level_percent": {"Eu 5d": 44, "Eu 4f": 32, "Cd 4d": 1, "the rest": 23}, "states_at_the_fermi_level_per_eV_per_atom_of_its_element": {"Eu 5d": 0.63, "Eu 4f": 0.46, "Cd 4d": 0.007}}, "structure": {"cell": {"a": 3.907}, "sites": [["Eu", "1a", 0, 0, 0], ["Cd", "1b", 0.5, 0.5, 0.5]], "relaxed_in": "r²SCAN", "starting_structure": "a calculated one from the Materials Project"}, "ground_state": {"method": "r²SCAN", "program": "our DFT code", "energy_above_hull_meV_per_atom": 0, "magnetic_order": "antiferromagnetic"}, "notes_on_the_results": {"notes": ["Within 1.5 eV of the Fermi level the density of states, per eV and atom and averaged over about 0.1 eV, is highest (13.46) at −0.45 eV. It stays above half of that from −0.53 to −0.33 eV. Within 1.5 eV of the Fermi level it is lowest (0.25) at the lower end of that range.", "The remaining notes are on the crystal's structure and ground state.", "In its magnetic order, a distortion strains the crystal by up to 1.5%, which is averaged out in the structure that is given."]}, "run_times": {"this_property": ["Our DFT code, r²SCAN single point with density of states (4 atoms, 441 k-points, 2,448-point k-mesh for the density of states, spin-polarised): 22 s on 16 vCPUs (AMD EPYC)."]}}